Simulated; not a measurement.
{"formula": "TbCoSi3", "space_group": "I4mm", "property": "Seebeck coefficient against doping and temperature", "of": {"carriers": "holes"}, "method": {"name": "Boltzmann equation at a constant relaxation time, on r²SCAN's bands with spin–orbit coupling", "program": "VASP 6.6.1 and BoltzTraP2 26.3.1", "known_error": "In our tests on six undoped semimetals at 300 K, it had the wrong sign in four, and missed the measured coefficients by 9 to 177 μV/K. In later tests with our DFT code on ScAs and WSi₂, whose bands overlap by over 1 eV, it had the right signs, and missed their small coefficients by up to 7 μV/K. Our only test on a doped crystal whose bands overlap by over 0.1 eV in r²SCAN was Cu₃SbSe₄, which is really a semiconductor, and there it missed measured coefficients by up to 340 μV/K."}, "notes": ["The bands are VASP's, with its own PAW files, since our DFT code can't give spin–orbit coupling with the PAW files that we made to hold 4f in the core. So their gap without the coupling can differ from the ground state's.", "Each mass is that of one parabolic band with as many holes and the same conductivity or Seebeck coefficient. Those are of the holes alone, and count the undoped crystal's own among them.", "The values without an axis are for grains of all orientations side by side.", "While one sign of carrier conducts, the coefficient depends on how the relaxation time changes with energy, and not on its length. The second set of values has scattering in proportion to the density of states, which in doped crystals missed measurements by more, nearly always falling short, and sometimes had the wrong sign. Among undoped semimetals it had the measured sign in CoSi, NbP, NbAs, TaAs and ScAs, but on r²SCAN's bands not in Fe₂VAl.", "Doping only moves the Fermi level in the static crystal's bands, which is crude at 10²¹ per cm³. Phonon drag and polarons are left out, and whether the crystal can be so doped or so heated isn't calculated.", "The remaining notes are on the crystal's structure and ground state.", "Tb is calculated as trivalent, with its 4f electrons held in the core, so their moment and levels are left out. Its PAW file is pslibrary's, regenerated with an added f projector that was set by agreement with VASP."], "caution": "Some of these results are doubtful; see the notes after them.", "structure": {"cell": {"a": 4.042, "c": 9.482}, "sites": [["Tb", "2a", 0, 0, 0], ["Co", "2a", 0, 0, 0.3434], ["Si", "2a", 0, 0, 0.5754], ["Si", "4b", 0, 0.5, 0.2423]], "relaxed_in": "r²SCAN", "starting_structure": "a calculated one from the Materials Project"}, "values": {"net_doping_per_cm3": [1e+18, 1e+19, 1e+20, 1e+21], "seebeck_coefficient_microvolt_per_K": {"300 K": [1, 1, 1, 2], "600 K": [0, 0, 0, 2], "900 K": [-1, -1, -1, 1]}, "seebeck_coefficient_with_scattering_by_density_of_states_microvolt_per_K": {"300 K": [8, 8, 8, 6], "600 K": [13, 13, 13, 11], "900 K": [11, 11, 12, 12]}, "seebeck_coefficient_by_axis_microvolt_per_K": {"a": {"300 K": [0, 0, 0, 1], "600 K": [-4, -4, -4, -2], "900 K": [-7, -7, -7, -5]}, "c": {"300 K": [6, 6, 6, 6], "600 K": [13, 13, 12, 12], "900 K": [18, 18, 18, 18]}}, "conductivity_over_relaxation_time_1e18_per_ohm_m_s": {"300 K": [330, 330, 340, 340], "600 K": [340, 340, 340, 340], "900 K": [340, 340, 340, 340]}, "conductivity_over_relaxation_time_by_axis_1e18_per_ohm_m_s": {"a": {"300 K": [380, 380, 380, 380], "600 K": [380, 380, 380, 380], "900 K": [390, 390, 390, 380]}, "c": {"300 K": [250, 250, 250, 260], "600 K": [250, 250, 250, 260], "900 K": [250, 250, 260, 270]}}, "undoped_seebeck_coefficient_microvolt_per_K": {"300 K": 1, "600 K": 0, "900 K": -1}, "undoped_seebeck_coefficient_with_scattering_by_density_of_states_microvolt_per_K": {"300 K": 8, "600 K": 13, "900 K": 11}, "undoped_seebeck_coefficient_by_axis_microvolt_per_K": {"a": {"300 K": 0, "600 K": -4, "900 K": -7}, "c": {"300 K": 6, "600 K": 13, "900 K": 18}}, "undoped_conductivity_over_relaxation_time_1e18_per_ohm_m_s": {"300 K": 330, "600 K": 340, "900 K": 340}, "undoped_conductivity_over_relaxation_time_by_axis_1e18_per_ohm_m_s": {"a": {"300 K": 380, "600 K": 380, "900 K": 390}, "c": {"300 K": 250, "600 K": 250, "900 K": 250}}, "undoped_carriers_of_each_sign_per_cm3": {"300 K": 3.6e+21, "600 K": 3.6e+21, "900 K": 3.7e+21}, "fermi_level_below_the_valence_band_top_eV": {"300 K": [0.65, 0.65, 0.65, 0.7], "600 K": [0.65, 0.65, 0.66, 0.7], "900 K": [0.65, 0.66, 0.66, 0.71]}, "conductivity_mass_in_electron_masses": {"300 K": [0.76, 0.76, 0.76, 0.74], "600 K": [0.74, 0.74, 0.74, 0.74], "900 K": [0.73, 0.73, 0.73, 0.74]}, "seebeck_mass_in_electron_masses": {"300 K": [1.5, 1.5, 1.5, 1.5], "600 K": [1.3, 1.3, 1.3, 1.3], "900 K": [1.2, 1.2, 1.2, 1.2]}, "highest_power_factor_over_relaxation_time_1e10_W_per_m_K2_s": {"300 K": 0.14, "600 K": 0.12, "900 K": 0.019}, "doping_at_that_power_factor_per_cm3": {"300 K": 1e+21, "600 K": 1e+21, "900 K": 1e+21}, "seebeck_coefficient_at_that_power_factor_microvolt_per_K": {"300 K": 2, "600 K": 2, "900 K": 1}, "overlap_of_these_bands_eV": 1.63}, "ground_state": {"method": "r²SCAN", "program": "our DFT code", "energy_above_hull_meV_per_atom": 0, "magnetic_order_without_4f_moments": "none"}, "notes_on_the_results": {"notes": ["The undoped crystal's own electrons and holes change the coefficient by 10 μV/K or more up to 10²¹ per cm³ at 300 K, up to 10²¹ at 600 K and up to 10²¹ at 900 K, and the second set's often at heavier doping and lower temperature too. Those values, of which some even have their sign reversed, hang on the overlap, and on giving electrons and holes the same relaxation time.", "The bands have an overlap of 1.63 eV, against an overlap of 1.57 eV without spin–orbit coupling. A narrow gap or an overlap can change much with the method, and these results with it. The 4f electrons of Tb are held in the core. That leaves out their moments, which would scatter the carriers, and their levels, which may lie in the gap and trap them.", "Within 0.3 eV of their top, the valence bands have maxima at a point near k = (0.24, 0, 0.99) (4 valleys) and at a point near k = (0, 0, 0.9) (2 valleys, 0.01 eV lower). Here k is in the reciprocal axes of the conventional cell. Valleys with a barrier of under 15 meV between them count as one.", "BoltzTraP2 interpolated the bands from 818 k-points that symmetry leaves distinct, and misses further points in and around the overlap by about 7 meV.", "If the real crystal has a gap, even HSE06 may leave it too narrow or closed, since the structure was relaxed without one, which can move the bonds that set it.", "The undoped values hang on the overlap, and the coefficient above all on the assumption that electrons and holes have the same relaxation time. At 900 K the two sets disagree even in its sign, so the bands alone don't settle it.", "The highest power factor is sought among the dopings of 10¹⁷ to 10²¹ per cm³ that give the coefficient the carriers' own sign, and leave the Fermi level within 0.5 eV of the overlap. At 300, 600 and 900 K it is still rising at one of those limits. At 300, 600 and 900 K its coefficient is under 100 μV/K in size, so the carriers' own conduction of heat would leave a poor thermoelectric."]}, "run_times": {"this_property": ["VASP, r²SCAN single point, 2 runs (5 atoms): 27 s (75 k-points, light settings) and 2.0 min (600 k-points) on 4 vCPUs (AMD EPYC).", "VASP, r²SCAN single point with band energies (5 atoms, 600 k-points, bands at 153 k-points): 3.6 min on 4 vCPUs (AMD EPYC).", "VASP, r²SCAN+SOC single point with band energies, 4 runs (5 atoms, 600 k-points): from 8.1 min (bands at 60 k-points) to 15 min (bands at 258 k-points) on 16 vCPUs, summing to 46 min.", "BoltzTraP2, band interpolation and Boltzmann transport (5 atoms, 18 bands, 818 irreducible k-points): 67 s on 4 vCPUs (AMD EPYC).", "BoltzTraP2, band interpolation and search for valleys (5 atoms, 18 bands, 818 irreducible k-points): 51 s on 4 vCPUs (AMD EPYC).", "Together these used 13 vCPU-hours."]}}